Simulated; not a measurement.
{"formula": "LiLa2NbO6", "space_group": "P2_1/c", "property": "band gap", "method": {"name": "HSE06, without phonons or spin–orbit coupling, but for the values that name the coupling", "program": "dft"}, "notes": ["HSE06's band edges were sought on its k-mesh, at points where the ground state's bands lie at or near their edges, and where its own levels pointed to a narrower gap. So a place that symmetry doesn't fix is usually taken from those bands, and is only rough.", "Coordinates of k are in the reciprocal axes of the conventional cell."], "structure": {"cell": {"a": 5.62, "b": 5.776, "c": 9.712, "beta": 125.07}, "sites": [["Li", "2a", 0, 0, 0], ["La", "4e", 0.238, 0.0509, 0.7482], ["Nb", "2d", 0.5, 0, 0.5], ["O", "4e", 0.1677, 0.1901, 0.454], ["O", "4e", 0.2603, 0.7156, 0.4482], ["O", "4e", 0.3531, 0.0311, 0.2596]], "relaxed_in": "r²SCAN", "starting_structure": "a calculated one from the Open Quantum Materials Database"}, "values": {"band_gap_eV": 5.09, "gap_type": "indirect", "valence_top_at": "near k = (0, 0.47, 0)", "conduction_bottom_at": "Γ", "least_direct_gap_eV": 5.16, "least_direct_gap_at": "zone-boundary point k = (0.5, 0, 0)", "band_gap_with_spin_orbit_eV": 5.09}, "ground_state": {"method": "r²SCAN", "program": "dft", "energy_above_hull_meV_per_atom": 5, "band_gap_eV": 3.95, "magnetic_order": "none"}, "notes_on_the_results": {"notes": ["Spin–orbit coupling doesn't change the gap in r²SCAN on this structure, and so is taken not to change HSE06's."], "on_the_method": {"known_error": "In our tests on 35 oxides of early transition metals to which it gave over 4 eV, HSE06's gap was always wider than the measured one, mostly an edge of absorption, by 1.0 eV on average."}}, "run_times": {"this_property": ["HSE06 single point with band energies (20 atoms, 24 k-points, bands at 7 k-points): 28 s on 16 vCPUs (AMD EPYC).", "r²SCAN+SOC single point with band energies (20 atoms, 36 k-points, with a search for the band edges over many further k-points): 20 s on 16 vCPUs (AMD EPYC).", "Together these used 13 vCPU-minutes.", "Of these, the runs added for a study of the band edges with spin–orbit coupling (methods run: r²SCAN+SOC) used 5.3 vCPU-minutes.", "A calculation may also rest on runs that weren't added for it."]}}